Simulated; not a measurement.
{"formula": "Nb5V2Mo4", "space_group": "C2/m", "property": "relaxed structure and formation energy", "method": {"name": "r²SCAN", "program": "dft", "known_error": "On alloys and other crystals with few anions or none in our tests, it missed measured formation enthalpies by 0.05 eV per atom and volumes by 1.5% on average. Its competing phases and elements may have used any of our builds. Put on one zero, their energies agreed within 0.13 meV per atom in nine of ten, but about one magnetic run in fifty ended in another state."}, "notes": ["A learned potential took the relaxation's first steps, and DFT finished it. No distortion of lower symmetry was looked for, except any that an order of spins or orbitals brings, so the crystal may be unstable against one.", "The hull is built from a list of measured and predicted phases of these elements, in the same method. Most of those were relaxed by a learned potential and then loosely by DFT, which in a few left the potential's cell as it was.", "In our tests the cohesive energies of 22 transition metals missed by 0.4 eV per atom on average, and a compound carries its elements' errors in proportion.", "The states at the Fermi level are averaged over about 0.1 eV.", "A label such as Nb1 counts that element's sites, in the structure's order.", "The formation energy is relative to bcc Nb, bcc V and bcc Mo.", "Our list of phases has no other structure of this formula, so none was compared."], "values": {"formation_energy_eV_per_atom": -0.048, "energy_above_hull_meV_per_atom": 70, "cohesive_energy_eV_per_atom": 5.87, "band_gap_eV": 0.0, "states_at_fermi_level_per_eV_per_atom": 0.85, "unenhanced_sommerfeld_coefficient_mJ_per_K2_per_mol_of_atoms": 2.01, "density_g_per_cm3": 8.85, "volume_Å3_per_atom": 16.21, "magnetic_order": "none", "dimensions_of_bonding": 3, "is_polar": false, "nearest_neighbours_Å": {"V–Mo": 2.63, "Nb–Mo": 2.69}, "neighbours": {"Nb1": "6 Mo (4 at 2.78 and 2 at 3.19 Å), 6 Nb (4 at 2.78 and 2 at 3.18 Å) and 2 V at 3.19 Å", "Nb2": "4 Mo (2 at 2.69, 1 at 3.12 and 1 at 3.21 Å), 3 V (2 at 2.81 and 1 at 3.37 Å) and 7 Nb at 2.82 to 3.20 Å", "Nb3": "5 Mo (2 at 2.74, 1 at 3.21 and 2 at 3.23 Å), 7 Nb at 2.78 to 3.20 Å and 2 V at 2.80 Å", "V": "5 Mo (2 at 2.63, 2 at 2.72 and 1 at 3.15 Å), 6 Nb (4 at 2.80 to 2.81 and 2 at 3.19 to 3.37 Å) and 3 V (1 at 3.01 and 2 at 3.18 Å)", "Mo1": "7 Nb (4 at 2.69 to 2.74 and 3 at 3.19 to 3.23 Å), 6 Mo (2 at 2.79, 2 at 2.83 and 2 at 3.18 Å) and 1 V at 3.15 Å", "Mo2": "4 V (2 at 2.63 and 2 at 2.72 Å), 5 Nb (2 at 2.78 and 3 at 3.12 to 3.23 Å) and 5 Mo (2 at 2.79, 1 at 3.07 and 2 at 3.18 Å)"}, "lowest_mixture_of_other_formulas": [{"formula": "NbMo", "space_group": "Pm-3m", "share_of_atoms": 0.364, "formation_energy_eV_per_atom": -0.13, "structure_is_from": "OQMD"}, {"formula": "Nb2V3Mo", "space_group": "R-3m", "share_of_atoms": 0.364, "formation_energy_eV_per_atom": -0.1, "structure_is_from": "Alexandria"}, {"formula": "Nb5Mo4", "space_group": "P-3m1", "share_of_atoms": 0.273, "formation_energy_eV_per_atom": -0.125, "structure_is_by_analogy": true}], "energy_above_that_mixture_meV_per_atom": 70}, "structure": {"cell": {"a": 16.444, "b": 3.177, "c": 7.04, "beta": 104.16}, "sites": [["Nb", "2a", 0, 0, 0], ["Nb", "4i", 0.2763, 0, 0.3609], ["Nb", "4i", 0.3645, 0, 0.819], ["V", "4i", 0.0856, 0, 0.4591], ["Mo", "4i", 0.1804, 0, 0.9058], ["Mo", "4i", 0.4551, 0, 0.2817]], "relaxed_in": "r²SCAN", "before_relaxation": {"source": "a calculated one from the Alexandria database", "space_group": "C2/m", "cell": {"a": 16.494, "b": 3.196, "c": 7.102, "beta": 104.55}, "sites": [["Nb", "2a", 0, 0, 0], ["Nb", "4i", 0.2764, 0, 0.362], ["Nb", "4i", 0.3645, 0, 0.8184], ["V", "4i", 0.0857, 0, 0.4585], ["Mo", "4i", 0.1804, 0, 0.906], ["Mo", "4i", 0.4551, 0, 0.2816]]}}, "notes_on_the_results": {"notes": ["No lower state came from starting with parallel or opposed spins."]}, "run_times": {"relaxation_and_ground_state": ["The learned potential PET-OMat, first guess at the structure, which DFT may not use (11 atoms): 13 s on 4 vCPUs (AMD EPYC).", "r²SCAN single point, 2 runs (11 atoms): 21 s (192 k-points, light settings) and 27 s (60 k-points, spin-polarised) on 4 vCPUs (Intel Xeon).", "r²SCAN single point, 18 runs: from 7 s (11 atoms, 192 k-points, spin-polarised, light settings) to 31 s (22 atoms, 96 k-points, spin-polarised, light settings) on 16 vCPUs, summing to 4.0 min.", "r²SCAN relaxation (11 atoms, 240 k-points, 8 steps): 11 s on 16 vCPUs (AMD EPYC).", "r²SCAN single point with band energies (11 atoms, 240 k-points, bands at 424 k-points): 14 s on 16 vCPUs (AMD EPYC).", "Together these used 74 vCPU-minutes."]}}